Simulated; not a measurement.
{"formula": "Cu2MnIn", "space_group": "Fm-3m", "property": "relaxed structure and ground state", "method": {"name": "PBEsol", "program": "VASP 6.6.1", "in_general": "The crystal is relaxed with density functional theory in VASP, a plane-wave PAW code, using PBEsol, a GGA functional, with spin. DFT starts from a learned potential's guess (PET-MAD or PET-OMat) where that lies near the starting structure, and from the starting structure too where the guess goes far. A few collinear magnetic orders are tried wherever a moment survives, and the relaxation keeps the starting symmetry unless such an order lowers it. All this is at 0 K, for perfectly ordered crystals, without zero-point energy, spin–orbit coupling, a Hubbard U or long-range dispersion forces. VASP gives the energies, forces and stresses, and our own optimiser moves the atoms and the cell, with the stress corrected for the finite cutoff."}, "structure": {"cell": {"a": 6.092}, "sites": [["Cu", "8c", 0.25, 0.25, 0.25], ["Mn", "4a", 0, 0, 0], ["In", "4b", 0.5, 0.5, 0.5]], "relaxed_in": "PBEsol", "starting_structure": "a measured one from the Crystallography Open Database", "before_relaxation": {"space_group": "Fm-3m", "cell": {"a": 6.187}, "sites": [["Cu", "8c", 0.25, 0.25, 0.25], ["Mn", "4a", 0, 0, 0], ["In", "4b", 0.5, 0.5, 0.5]]}}, "values": {"volume_Å3_per_atom": 14.13, "density_g_per_cm3": 8.72, "formation_energy_eV_per_atom": 0.115, "band_gap_eV": 0.0, "magnetic_order": "ferromagnetic", "net_spin_moment_μB_per_formula_unit": 3.67, "largest_atomic_spin_moment_μB": 3.52}, "measured": ["Measured at an unlisted temperature: a = 6.187 Å (Physica Status Solidi, Sectio A: Applied Research 3, 959, 1970; COD 1524976). The relaxed volume is 4.5% smaller."], "notes_on_the_results": {"notes": ["Relaxed Cu₂MnIn: space group Fm-3m, 4 atoms in the primitive cell, 14.13 Å³ per atom, 8.72 g/cm³", "Neighbours: Cu has 4 In at 2.64 Å, 4 Mn at 2.64 Å and 6 Cu at 3.05 Å. Mn has 8 Cu at 2.64 Å and 6 In at 3.05 Å. In has 8 Cu at 2.64 Å and 6 Mn at 3.05 Å.", "Formation energy: 0.115 eV per atom, from fcc Cu (space group Fm-3m), α-Mn (space group I-43m, taken as ferrimagnetic, unlike the real metal) and tetragonal In (space group I4/mmm).", "Magnetism: ferromagnetic, with a net moment of 3.67 μB per formula unit (μ₀M = 0.756 T). The moments within atomic spheres, whose radii are about 0.4 of each atom's shortest bond and so grow with it, are Cu 0.04, Mn 3.52, In −0.03 μB.", "This is the lowest state found from five collinear starts. On the structure relaxed from parallel spins, rougher runs with fewer k-points give the states these energies in meV per Mn, by the share of Mn–Mn pairs that are opposed: parallel, 0; 1/3 at 4.31 Å and 1/3 at 6.09 Å, +44; 2/3 at 4.31 Å and none at 6.09 Å, +105; half at 4.31 Å and all at 6.09 Å, +163. With each relaxed and with the full k-points, the best other state of short period lies 77 meV per Mn higher. An order that turns over less often, as with two layers up and two down, or unevenly, as with one spin in four, lies closer to parallel spins, at +50 meV per Mn with the full k-points, but isn't counted as the best other state. The list leaves out further states, from +167 up.", "Band gap (PBEsol): none, so it is a metal. The density of states at the Fermi level, averaged over about 0.1 eV, is 0.34 per eV per atom. Its spin polarisation is 6%, in favour of the minority spin."]}, "run_times": {"this_calculation": ["VASP, PBEsol single point, 6 runs (spin-polarised): from 18 s (4 atoms, 432 k-points, light settings) to 1.7 min (8 atoms, 392 k-points) on 16 vCPUs, summing to 5.2 min.", "VASP, PBEsol single point, 3 runs (16 atoms, spin-polarised): from 2.0 min (128 k-points, light settings) to 6.0 min (196 k-points) on 32 vCPUs, summing to 10 min.", "The learned potential PET-OMat, finite-difference Hessian to precondition DFT's relaxation, 6 runs: from 6 s (4 atoms) to 8 s (16 atoms) on 4 vCPUs (AMD EPYC), summing to 40 s.", "VASP, PBEsol relaxation, 4 runs (spin-polarised): from 48 s (4 atoms, 7×7×7 k-mesh, 3 steps) to 6.0 min (8 atoms, 245 k-points, 8 steps) on 16 vCPUs, summing to 12 min.", "VASP, PBEsol relaxation, 2 runs (16 atoms, spin-polarised, 5 steps): 14 min (100 k-points) and 19 min (196 k-points) on 32 vCPUs (AMD EPYC).", "VASP, PBEsol single point with band energies (4 atoms, 2,000 k-points, bands at 72 k-points, spin-polarised): 60 s on 16 vCPUs (Intel Xeon).", "Together these used 28 vCPU-hours."]}}